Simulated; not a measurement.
{"formula": "Y8Si3PTe3", "space_group": "R-3m", "property": "relaxed structure and formation energy", "method": {"name": "r²SCAN+rVV10", "program": "dft"}, "notes": ["A learned potential took the relaxation's first steps, and DFT finished it. No distortion of lower symmetry was looked for, except any that an order of spins or orbitals brings, so the crystal may be unstable against one.", "The values with spin–orbit coupling rest on a further run, with no atom moved. All the others leave it out.", "The hull is built from a list of measured and predicted phases of these elements, in the same method. Most of those were relaxed by a learned potential and then loosely by DFT, which in a few left the potential's cell as it was.", "In our tests the cohesive energies of 22 transition metals missed by 0.4 eV per atom on average, and a compound carries its elements' errors in proportion.", "The states at the Fermi level are averaged over about 0.1 eV.", "A label such as Y1 counts that element's sites, in the structure's order.", "Our list of phases has no other structure of this formula, so none was compared."], "values": {"formation_energy_eV_per_atom": -1.256, "energy_above_hull_meV_per_atom": 93, "cohesive_energy_eV_per_atom": 5.27, "band_gap_eV": 0.0, "states_at_fermi_level_per_eV_per_atom": 0.36, "unenhanced_sommerfeld_coefficient_mJ_per_K2_per_mol_of_atoms": 0.84, "density_g_per_cm3": 4.78, "volume_Å3_per_atom": 28.0, "magnetic_order": "none", "formation_energy_with_spin_orbit_eV_per_atom": -1.253, "band_gap_with_spin_orbit_eV": 0.0, "states_at_fermi_level_with_spin_orbit_per_eV_per_atom": 0.36, "dimensions_of_bonding": 3, "is_polar": false, "nearest_neighbours_Å": {"Y–Si": 2.85, "Y–P": 2.86, "Y–Te": 3.1}, "neighbours": {"Y1": "3 Si at 2.85 Å and 3 Te at 3.10 Å", "Y2": "2 Si at 2.85 Å, 1 P at 2.86 Å and 2 Te at 3.11 Å", "Si": "6 Y at 2.85 Å [octahedron, angles 86 to 94°]", "P": "6 Y at 2.86 Å [PY₆ octahedron, angles 86 to 94°]", "Te": "6 Y (2 at 3.10 and 4 at 3.11 Å) [TeY₆ octahedron, angles 84 to 96°]"}, "shortest_distances_of_other_pairs_Å": {"Y–Y": 3.89}, "lowest_mixture_of_other_formulas": [{"formula": "Y3SiTe2", "space_group": "Fddd", "share_of_atoms": 0.5, "formation_energy_eV_per_atom": -1.46, "structure_is_by_analogy": true}, {"formula": "Y5Si3", "space_group": "P6_3/mcm", "share_of_atoms": 0.267, "formation_energy_eV_per_atom": -0.801, "structure_is_from": "the Materials Project"}, {"formula": "Y3P2Te", "space_group": "P6_3/mmc", "share_of_atoms": 0.2, "formation_energy_eV_per_atom": -1.874, "structure_is_by_analogy": true}, {"formula": "YSi", "space_group": "Cmcm", "share_of_atoms": 0.033, "formation_energy_eV_per_atom": -0.925, "structure_is_from": "the Materials Project"}], "energy_above_that_mixture_meV_per_atom": 93}, "structure": {"cell": {"a": 8.336, "c": 20.939}, "sites": [["Y", "6c", 0, 0, 0.2398], ["Y", "18h", 0.1676, 0.8324, 0.5731], ["Si", "9d", 0.5, 0, 0.5], ["P", "3b", 0, 0, 0.5], ["Te", "9e", 0.5, 0, 0]], "relaxed_in": "r²SCAN+rVV10", "before_relaxation": {"source": "a calculated one from the Alexandria database", "space_group": "R-3m", "cell": {"a": 8.346, "c": 21.121}, "sites": [["Y", "6c", 0, 0, 0.2396], ["Y", "18h", 0.1661, 0.8339, 0.572], ["Si", "9d", 0.5, 0, 0.5], ["P", "3b", 0, 0, 0.5], ["Te", "9e", 0.5, 0, 0]]}}, "notes_on_the_results": {"notes": ["Through its 3 Te, Y1 shares edges with 3 Y, and corners with 9 Y (Y–Te–Y 84 to 180°). Through its 1 P and 2 Te, Y2 shares edges with 3 Y, and corners with 9 Y (Y–P/Te–Y 84 to 180°). That count leaves out Si.", "The formation energy is relative to hcp Y (ferromagnetic in r²SCAN+rVV10, unlike the real metal; the moments lower that metal by about 40 meV per Y atom), diamond Si, black P (measured enthalpies usually start from red P or else from white P, which lies higher) and trigonal Te.", "No lower state came from starting with parallel or opposed spins. The first, coarse run had moments, which died in the relaxation."], "on_the_method": {"known_error": "On compounds with a large volume per atom in our tests, it missed measured formation enthalpies by 0.06 eV per atom and volumes by 1.7% on average. Its competing phases and elements may have used any of our builds. Put on one zero, their energies agreed within 0.13 meV per atom in nine of ten, but about one magnetic run in fifty ended in another state."}}, "run_times": {"relaxation_and_ground_state": ["The learned potential PET-MAD, first guess at the structure, which DFT may not use (15 atoms): 15 s on 4 vCPUs (AMD EPYC).", "r²SCAN+rVV10 single point, 3 runs (15 atoms): from 15 s (98 k-points, light settings) to 26 s (3×3×3 k-mesh, spin-polarised) on 4 vCPUs (Intel Xeon), summing to 57 s.", "r²SCAN+rVV10 single point, 9 runs: from 9 s (15 atoms, 6×6×6 k-mesh) to 32 s (15 atoms, 108 k-points, spin-polarised, light settings) on 16 vCPUs (Intel Xeon), summing to 3.0 min.", "r²SCAN+rVV10 relaxation (15 atoms, 98 k-points, spin-polarised, 6 steps): 37 s on 16 vCPUs (Intel Xeon).", "r²SCAN+rVV10 single point with band energies (15 atoms, 5×5×5 k-mesh, bands at 65 k-points): 16 s on 16 vCPUs (Intel Xeon).", "r²SCAN+rVV10 single point with density of states (15 atoms, 4×4×4 k-mesh, 8×8×8 k-mesh for the density of states): 16 s on 16 vCPUs (Intel Xeon).", "r²SCAN+rVV10+SOC single point with density of states (15 atoms, 4×4×4 k-mesh, 8×8×8 k-mesh for the density of states): 46 s on 16 vCPUs (Intel Xeon).", "Together these used 84 vCPU-minutes."]}}